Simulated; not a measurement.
{"material": "amorphous SiO₂/largely crystalline HfO₂ with an oxide layer of 75% Al and 25% Ce", "family": "dipole layers between amorphous silica and largely crystalline hafnia", "design": {"dopant": "Al", "codopant": "Ce", "share": 25}, "added_cations_1e14_per_cm2": {"Al": 5.44, "Ce": 1.81}, "method": "Learned potentials made this structure. NEP89 quenched the two films, and PET-MAD relaxed them, and then, with every mass set to 25 u, melted the middle of the stack at 5000 K, held it at 3200 K for 4.5 ps, cooled it to 1400 K in 9 ps and then to 100 K, and relaxed it. r²SCAN at 500 eV (PAW, Γ point, dipole correction) then relaxed it for up to 12 steps, towards 0.12 eV/Å. Atoms tagged 0 stayed where the potentials put them, and those tagged 2 moved as one body. The undoped stacks' and crystalline oxides' values were calculated beforehand in the DFT code, with the same PAW files. A threshold shift is the vacuum step of a blank, which is the same stack with a layer of HfO₂, less this stack's.", "check_against_measurements": "This method missed its check: for six elements, differences between mean shifts were 0.32 V off, where 0.25 was allowed and predicting no change gives 0.44. That supports a large change's direction, and not its size. The other quantities are unchecked. Measured with Al alone, in other stacks: +40 mV for each 10¹⁴/cm² (Suarez-Segovia et al., IEEE Electron Device Letters), and +0.12 V for 0.56 nm of its oxide (Zheng et al., IEEE Transactions on Electron Devices, 2022). No measured shift was compared for Ce.", "limits": "There is no silicon channel, gate metal or fixed charge, and the layer was put at the interface by hand. The potentials have no explicit long-range electrostatics. PET-MAD's energies favour large dipoles more than r²SCAN's do, so it probably exaggerates differences between layers. The slab's free faces can set its gap. The melt's height is fixed by an assumed volume for each oxide, which the added thickness mostly repeats.", "note": "This is one small glass. Its step scatters from glass to glass by 0.6 to 1.2 V, depending on the layer, so only the mean of many is a prediction. A state's shares are as the DFT code divides it among the atoms, and another division would give other shares.", "zero_of_the_shifts": "The blank only adds HfO₂ to HfO₂, which should shift nothing, yet its vacuum step lies 0.26 ± 0.05 V from that of the stack with no layer, for an unknown cause. So the zero of these shifts is unsure by about that much, and those from the blank were mostly more negative than the measured ones. This layer's mean shift is negative from the blank and positive from the stack with no layer, so the calculation doesn't show which way it moves a threshold.", "threshold_shift_of_all_cells_V": {"mean": -0.021, "standard_error": 0.073, "cells": 122, "mean_from_the_stack_with_no_layer": 0.248}, "r2SCAN": {"vacuum_step_hafnia_less_silica_eV": -1.267, "slab_gap_eV": 1.331, "highest_filled_state_shares": {"O": 0.94, "Si": 0.0, "Hf": 0.05, "Al": 0.0, "Ce": 0.01}, "lowest_empty_state_shares": {"O": 0.05, "Si": 0.0, "Hf": 0.0, "Al": 0.0, "Ce": 0.95}, "threshold_shift_V": -0.258, "largest_force_left_eV_per_angstrom": 0.103, "dopants": {"Al": {"effective_coordination_number": 4.09, "oxygen_bond_angstrom": 1.78, "share_of_its_oxygens_on_Si": 0.5, "share_of_its_oxygens_on_Hf": 0.64}, "Ce": {"effective_coordination_number": 4.52, "oxygen_bond_angstrom": 2.197, "share_of_its_oxygens_on_Si": 0.45, "share_of_its_oxygens_on_Hf": 0.45}}, "Si_O_Si_bridges": 39, "oxygens_on_one_Si": 18, "O_O_bonds": 0}, "structure_from_the_learned_potentials": {"cell_angstrom": [10.5, 10.5, 29.0], "elements": "O Si Si O O O Si O O O O Si O Si Si O Si Si O O O Si Si O O O O O O O O O Si O O O Si Si O O O Si O O O O Si O Si O Si O O O O Si O O Si Si O O Si Si O O Si O Si O O O Hf O O Hf O O Hf O O O Hf Hf Hf O O Hf O O Hf O O Hf O O O Hf O O O O O O Hf Hf O O O O O O O O O O O Hf Hf O O O O O O Hf Hf O O Hf O O Hf Hf Hf O O O O Hf O Hf Hf Hf Al Al O O O O O O O Al O Al Al O O O O Ce Ce Al O", "tags": "110111100111101011111011101101111001010000000011000001100111110010010000122122112221122122111222111111122111211212221221112122122211222221111221111111111111111111111", "positions_angstrom": [[1.635, 2.475, 9.527], [2.094, 8.621, 9.46], [0.545, 3.571, 8.945], [2.532, 1.767, 12.083], [10.318, 4.277, 10.177], [0.106, 0.229, 13.017], [2.368, 2.652, 13.451], [4.433, 6.752, 5.358], [5.133, 9.379, 5.854], [8.534, 9.2, 10.398], [4.815, 5.469, 9.56], [9.889, 5.72, 10.778], [8.091, 0.559, 12.357], [8.955, 9.348, 6.994], [7.088, 8.789, 11.009], [5.259, 4.156, 5.414], [10.454, 6.797, 14.555], [7.892, 8.427, 14.05], [1.405, 6.584, 13.908], [4.945, 9.611, 14.86], [8.659, 5.645, 11.851], [8.358, 6.497, 8.248], [3.744, 8.524, 14.652], [3.068, 4.025, 11.004], [4.148, 1.522, 10.009], [4.256, 7.725, 7.795], [9.256, 6.606, 9.579], [0.724, 6.319, 11.412], [6.817, 6.023, 8.172], [6.296, 2.541, 13.851], [9.428, 7.881, 13.903], [7.135, 8.609, 12.635], [4.733, 0.04, 9.517], [9.848, 2.943, 7.97], [9.446, 10.3, 8.208], [2.49, 9.223, 13.942], [4.066, 5.213, 5.792], [2.881, 2.438, 10.605], [5.896, 3.523, 7.824], [5.955, 1.586, 5.899], [10.474, 4.151, 5.681], [6.244, 3.152, 6.278], [1.408, 8.662, 8.031], [2.59, 8.597, 5.791], [10.284, 9.016, 6.069], [8.441, 7.936, 7.568], [7.1, 5.747, 11.335], [9.941, 0.948, 10.541], [6.064, 0.06, 6.512], [7.864, 3.404, 6.092], [1.165, 8.214, 6.498], [2.559, 4.74, 5.344], [1.379, 4.453, 7.847], [9.376, 2.579, 12.899], [0.596, 10.213, 15.893], [1.242, 4.994, 6.296], [0.971, 6.608, 6.327], [2.713, 7.033, 9.616], [9.608, 1.112, 12.118], [9.831, 9.992, 9.798], [5.88, 9.777, 10.449], [7.007, 4.502, 10.234], [9.262, 3.897, 6.756], [3.867, 6.323, 8.585], [3.369, 9.617, 9.604], [5.434, 0.229, 8.012], [4.122, 8.143, 6.197], [0.746, 9.192, 10.238], [6.134, 4.733, 8.885], [9.126, 5.378, 7.398], [7.634, 10.082, 6.355], [3.843, 5.244, 7.391], [10.362, 5.188, 17.05], [5.525, 7.678, 21.839], [5.523, 10.401, 21.646], [0.768, 1.697, 16.607], [9.024, 7.678, 21.838], [7.276, 5.192, 23.6], [6.885, 5.494, 16.938], [3.816, 1.146, 20.026], [9.027, 10.401, 21.646], [0.274, 2.751, 23.65], [9.024, 3.899, 23.227], [5.323, 5.368, 19.561], [7.825, 1.449, 14.09], [3.773, 5.192, 23.601], [9.022, 2.427, 21.838], [3.38, 7.57, 18.051], [3.773, 8.0, 23.652], [7.274, 2.75, 23.656], [9.034, 0.129, 19.461], [5.242, 0.498, 17.845], [8.451, 4.106, 16.907], [9.026, 9.148, 23.229], [0.275, 8.0, 23.652], [0.275, 10.442, 23.603], [0.179, 7.281, 16.137], [1.808, 5.126, 19.542], [7.145, 6.348, 19.987], [0.738, 3.644, 16.022], [6.544, 8.912, 17.747], [7.027, 7.303, 14.895], [0.38, 0.699, 20.02], [0.273, 5.192, 23.601], [2.025, 3.898, 23.227], [6.21, 10.101, 16.275], [3.623, 6.488, 19.97], [0.385, 4.128, 18.64], [7.274, 10.441, 23.603], [7.733, 9.015, 19.949], [9.548, 1.434, 17.798], [9.026, 5.152, 21.643], [3.598, 4.071, 19.35], [2.025, 10.401, 21.646], [5.525, 5.152, 21.644], [5.525, 2.427, 21.84], [7.247, 1.027, 19.861], [5.525, 3.898, 23.227], [7.274, 6.563, 22.127], [1.189, 3.774, 13.268], [4.413, 2.739, 16.148], [0.169, 6.602, 19.988], [2.025, 2.426, 21.838], [7.121, 1.435, 16.206], [3.774, 2.751, 23.653], [3.774, 1.312, 22.129], [8.832, 7.378, 19.395], [7.275, 8.0, 23.654], [2.023, 5.152, 21.644], [2.025, 9.148, 23.228], [3.979, 9.077, 19.364], [1.763, 8.939, 18.17], [0.273, 6.562, 22.126], [5.525, 9.148, 23.229], [0.273, 1.312, 22.128], [2.024, 7.678, 21.836], [3.774, 10.442, 23.604], [2.173, 1.326, 17.919], [5.256, 6.481, 17.847], [2.279, 10.456, 19.49], [4.248, 7.204, 13.784], [7.273, 1.312, 22.129], [3.774, 6.563, 22.126], [5.88, 9.892, 19.467], [8.433, 2.376, 16.818], [10.23, 3.592, 14.282], [7.814, 9.852, 14.864], [3.629, 3.634, 13.741], [3.446, 8.026, 16.169], [1.909, 6.122, 17.829], [6.812, 7.214, 10.609], [6.162, 4.104, 18.224], [6.095, 5.568, 12.555], [0.411, 8.829, 17.029], [9.396, 2.234, 15.279], [5.091, 3.432, 14.697], [1.288, 10.401, 14.204], [1.89, 1.582, 14.634], [9.634, 9.021, 18.273], [9.771, 5.307, 14.793], [5.802, 5.019, 15.247], [4.355, 2.426, 18.109], [2.51, 5.634, 12.331], [5.773, 6.365, 14.045], [8.637, 6.414, 17.647]]}, "structure_after_r2SCAN": {"cell_angstrom": [10.5, 10.5, 29.0], "elements": "O Si Si O O O Si O O O O Si O Si Si O Si Si O O O Si Si O O O O O O O O O Si O O O Si Si O O O Si O O O O Si O Si O Si O O O O Si O O Si Si O O Si Si O O Si O Si O O O Hf O O Hf O O Hf O O O Hf Hf Hf O O Hf O O Hf O O Hf O O O Hf O O O O O O Hf Hf O O O O O O O O O O O Hf Hf O O O O O O Hf Hf O O Hf O O Hf Hf Hf O O O O Hf O Hf Hf Hf Al Al O O O O O O O Al O Al Al O O O O Ce Ce Al O", "tags": "110111100111101011111011101101111001010000000011000001100111110010010000122122112221122122111222111111122111211212221221112122122211222221111221111111111111111111111", "positions_angstrom": [[1.615, 2.451, 9.507], [2.08, 8.622, 9.46], [0.545, 3.571, 8.945], [2.453, 1.755, 12.055], [10.319, 4.277, 10.182], [-0.05, 0.224, 12.995], [2.243, 2.64, 13.412], [4.433, 6.752, 5.358], [5.133, 9.379, 5.854], [8.517, 9.193, 10.389], [4.812, 5.466, 9.56], [9.873, 5.72, 10.766], [7.952, 0.597, 12.282], [8.955, 9.348, 6.994], [7.059, 8.787, 10.975], [5.259, 4.156, 5.414], [10.315, 6.79, 14.518], [7.79, 8.435, 14.014], [1.279, 6.551, 13.91], [4.816, 9.58, 14.776], [8.647, 5.635, 11.84], [8.358, 6.497, 8.248], [3.605, 8.505, 14.595], [3.026, 4.003, 10.992], [4.128, 1.514, 10.013], [4.256, 7.725, 7.795], [9.264, 6.614, 9.573], [0.708, 6.328, 11.4], [6.817, 6.023, 8.172], [6.165, 2.564, 13.828], [9.323, 7.891, 13.849], [7.052, 8.62, 12.598], [4.716, 0.038, 9.501], [9.848, 2.943, 7.97], [9.446, 10.3, 8.208], [2.346, 9.211, 13.898], [4.066, 5.213, 5.792], [2.852, 2.42, 10.59], [5.896, 3.523, 7.824], [5.955, 1.586, 5.899], [10.474, 4.151, 5.681], [6.244, 3.152, 6.278], [1.408, 8.662, 8.031], [2.59, 8.597, 5.791], [10.284, 9.016, 6.069], [8.441, 7.936, 7.568], [7.086, 5.748, 11.324], [9.886, 0.957, 10.521], [6.064, 0.06, 6.512], [7.864, 3.404, 6.092], [1.165, 8.214, 6.498], [2.559, 4.74, 5.344], [1.379, 4.453, 7.847], [9.264, 2.587, 12.862], [0.431, 10.208, 15.849], [1.242, 4.994, 6.296], [0.971, 6.608, 6.327], [2.71, 7.037, 9.616], [9.482, 1.124, 12.078], [9.814, 9.99, 9.795], [5.852, 9.762, 10.421], [7.003, 4.498, 10.232], [9.262, 3.897, 6.756], [3.867, 6.323, 8.585], [3.349, 9.625, 9.588], [5.434, 0.229, 8.012], [4.122, 8.143, 6.197], [0.727, 9.196, 10.236], [6.134, 4.733, 8.885], [9.126, 5.378, 7.398], [7.634, 10.082, 6.355], [3.843, 5.244, 7.391], [10.201, 5.18, 16.994], [5.315, 7.639, 21.765], [5.313, 10.362, 21.571], [0.592, 1.697, 16.558], [8.814, 7.638, 21.763], [7.066, 5.152, 23.526], [6.726, 5.472, 16.912], [3.629, 1.107, 19.95], [8.817, 10.362, 21.572], [0.064, 2.712, 23.576], [8.814, 3.859, 23.153], [5.118, 5.343, 19.491], [7.684, 1.457, 14.036], [3.563, 5.153, 23.526], [8.812, 2.388, 21.763], [3.192, 7.546, 17.989], [3.563, 7.961, 23.578], [7.064, 2.711, 23.582], [8.826, 0.112, 19.39], [5.032, 0.427, 17.76], [8.274, 4.084, 16.842], [8.816, 9.108, 23.155], [0.065, 7.96, 23.578], [0.065, 10.403, 23.529], [0.001, 7.281, 16.097], [1.62, 5.094, 19.468], [6.941, 6.325, 19.909], [0.58, 3.639, 15.946], [6.408, 8.886, 17.685], [6.917, 7.315, 14.857], [0.176, 0.663, 19.945], [0.063, 5.153, 23.526], [1.815, 3.858, 23.153], [6.063, 10.067, 16.216], [3.415, 6.464, 19.898], [0.225, 4.074, 18.55], [7.064, 10.401, 23.528], [7.524, 8.991, 19.909], [9.372, 1.413, 17.735], [8.816, 5.112, 21.569], [3.403, 4.043, 19.271], [1.815, 10.361, 21.571], [5.315, 5.113, 21.57], [5.315, 2.388, 21.766], [7.027, 1.006, 19.77], [5.315, 3.859, 23.153], [7.064, 6.524, 22.053], [1.075, 3.77, 13.222], [4.236, 2.731, 16.092], [-0.029, 6.565, 19.912], [1.815, 2.387, 21.764], [6.948, 1.41, 16.165], [3.564, 2.712, 23.579], [3.564, 1.272, 22.054], [8.629, 7.36, 19.34], [7.065, 7.96, 23.58], [1.813, 5.112, 21.57], [1.814, 9.108, 23.154], [3.787, 9.048, 19.295], [1.573, 8.908, 18.106], [0.063, 6.523, 22.052], [5.315, 9.109, 23.155], [0.063, 1.272, 22.053], [1.814, 7.639, 21.762], [3.564, 10.402, 23.53], [1.996, 1.292, 17.858], [5.073, 6.458, 17.788], [2.076, 10.425, 19.417], [4.127, 7.178, 13.735], [7.063, 1.273, 22.055], [3.564, 6.524, 22.052], [5.684, 9.857, 19.403], [8.254, 2.357, 16.763], [10.101, 3.586, 14.239], [7.697, 9.859, 14.816], [3.499, 3.635, 13.701], [3.304, 8.007, 16.106], [1.718, 6.099, 17.755], [6.814, 7.205, 10.582], [5.974, 4.076, 18.18], [6.067, 5.584, 12.534], [0.218, 8.825, 16.979], [9.229, 2.233, 15.236], [4.95, 3.439, 14.675], [1.138, 10.388, 14.171], [1.739, 1.576, 14.585], [9.444, 9.003, 18.223], [9.621, 5.304, 14.736], [5.66, 5.025, 15.205], [4.196, 2.38, 18.066], [2.443, 5.617, 12.35], [5.679, 6.372, 14.007], [8.47, 6.393, 17.593]]}, "run_times": ["melt and quench of 2 cells with the learned potential PET-MAD, 64 runs (165 atoms): 2,062 to 5,563 s each on 4 vCPUs (AMD EPYC, Intel Xeon).", "r²SCAN relaxation, 128 runs (165 atoms): 349 to 7,947 s each on 16 vCPUs (AMD EPYC, Intel Xeon).", "HSE06 single point, 4 runs (165 atoms): 695 to 924 s each on 16 vCPUs (AMD EPYC)."]}